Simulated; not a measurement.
{"property": "charge levels of a point defect", "host": "diamond", "formula": "C", "space_group": "Fd-3m", "defect": "an interstitial H", "symbol": "H_i", "method": "The defects' values and the gaps are calculated by DFT, and not measured. The main ones are the hybrid HSE06's, with r²SCAN's beside them where those were obtained. The program is the DFT code, a plane-wave PAW code, at 420 eV, with one mean-value k-point in each supercell. In every functional the cell is held at r²SCAN's lattice, and the host's sites and the distances between them are r²SCAN's. At each charge r²SCAN relaxed many starts in the small cell (sites, bonds made or broken, spins and random moves), and the best of those in the main cell. HSE06 then relaxed the best few at the charges that might be stable, with further starts where a carrier might settle on one atom. In the main cell the lowest states' energies add r²SCAN's change from that k-point to a 2×2×2 mesh. Charged cells have Kumagai and Oba's correction (Phys. Rev. B 89, 195205), by our own code, with the static permittivity. Band edges are the perfect crystal's in the same functional, a hybrid's from a coarse mesh plus r²SCAN's change to a fine one, and they aren't shifted to the measured gap. As a check of the size, r²SCAN's lowest structures were relaxed again in the large cell. There is no spin–orbit coupling, dispersion term or vibrational energy. Each run's spin is collinear and fixed. Open shells with no net spin were tried only on dangling bonds in a covalent crystal, or where some moments had turned over by themselves. Holes on separate anions were mostly tried only with parallel spins, so their net spin is undecided.", "known_error": "Against 60 measured levels of pairs, most of them in Si and none a deep one in an oxide, this method's HSE06 missed by 0.09 eV on average and by at most 0.42, so close levels or spins may be in the wrong order, and 14 of the 60 came out metastable or at or beyond a band's edge. Against 18 measured binding energies HSE06 missed by 0.21 eV on average and by at most 0.74, nearly always binding too strongly. Other functionals' values weren't checked against measurements. Levels in wide-gap oxides and nitrides are probably less sure, since they move with the share of exact exchange. The large cell moved about 95% of r²SCAN's levels and bindings by 0.09 eV or less, though it tends to move a layered host's further. Searching 61 defects again, with three times the random moves, found a lower state in HSE06 for 5 of them, by 0.2 to 0.5 eV, and at 7 of 183 stable charges.", "definitions": "Each charge has the lowest sites, shape and spin that were found for it, so a level may join states on unlike sites. Levels are thermodynamic. Stable charges, structures and unlabelled values are HSE06's. A level at or just beyond an edge is of a localised state, and may lie inside the real gap, above all where HSE06's is too narrow. Another functional's values are for the same charges, from its own valence band, and may lie outside its own gap. They're left out where no such state was obtained in it, or its lowest isn't counted. A state isn't counted if a carrier has over 30% of its weight spread on the far half of the atoms, so shallow, hydrogen-like levels are missing, and such a donor or acceptor shows as charged across the gap. Nor is one in which the host breaks down at an extreme charge, by joining its anions with more holes than the parts bring or by further atoms leaving their sites, though most that have a milder charge's shape do count, as do most pairs with v_O at +2. Such states weren't searched in full. A state's energy is its cell's less the perfect cell's, with its electrons exchanged at the valence band's top and no reservoir for its atoms. Its nearest atoms are in Å from its middle. An atom's moment is the spin in its share of the cell, which can be a neighbour's dangling bond's. A small v is a vacancy.", "notes_with_values_in_HSE06_unless_they_name_another_method": [], "band_gap_eV": {"HSE06": 5.3, "r2SCAN": 4.36}, "stable_charges_in_HSE06": [1, 0, -1], "charge_transition_levels": [{"transition": "(+1/0)", "above_valence_band_eV": {"HSE06": 1.54, "r2SCAN": 0.97, "r2SCAN_in_the_large_cell": 0.95}, "below_conduction_band_in_HSE06_eV": 3.77}, {"transition": "(0/-1)", "above_valence_band_eV": {"HSE06": 3.93, "r2SCAN": 3.36, "r2SCAN_in_the_large_cell": 3.34}, "below_conduction_band_in_HSE06_eV": 1.38}], "states": [{"method": "HSE06, with r²SCAN's change to the finer mesh in its energy", "charge": 1, "stable_for_fermi_levels_eV": [0.0, 1.54], "net_spin_μB": 0, "structure": "One H lies between the sites, with 2 C at 1.14 to 1.15 Å.", "energy_eV": {"HSE06": -12.406}, "of_which_Kumagai_Oba_correction_eV": 0.333, "nearest_atoms": ["H 0.00 0.00 0.00", "C -0.18 -0.98 0.55", "C 0.97 0.17 -0.59", "C -1.00 0.03 1.37", "C -0.04 0.98 -1.41", "C 1.76 0.97 0.42", "C -0.98 -1.77 -0.45", "C -1.85 0.93 0.43", "C -0.94 1.83 -0.46"], "next_state_found": {"method": "HSE06, with r²SCAN's change to the finer mesh in its energy", "higher_by_eV": {"HSE06": 0.13}, "net_spin_μB": 0, "structure": "One H lies between the sites, with 2 C at 1.10 Å. Of the host's other atoms, these have drawn apart: C–C from 1.54 to 2.20 Å."}}, {"method": "HSE06, with r²SCAN's change to the finer mesh in its energy", "charge": 0, "stable_for_fermi_levels_eV": [1.54, 3.93], "net_spin_μB": 1, "structure": "One H lies between the sites, with 2 C at 1.13 Å. Of the host's other atoms, these have drawn apart: C–C from 1.54 to 2.26 Å. Its largest moments, in μB, are 0.34 on C, 0.33 on C and 0.12 on H.", "energy_eV": {"HSE06": -10.868}, "of_which_Kumagai_Oba_correction_eV": 0, "nearest_atoms": ["H 0.00 0.00 0.00", "C -0.65 -0.65 -0.65", "C 0.66 0.65 0.65", "C -0.41 1.39 1.39", "C 1.39 1.39 -0.41", "C -1.39 0.41 -1.39", "C 1.39 -0.41 1.39", "C -1.39 -1.39 0.41", "C 0.41 -1.39 -1.39"]}, {"method": "HSE06, with r²SCAN's change to the finer mesh in its energy", "charge": -1, "stable_for_fermi_levels_eV": [3.93, 5.3], "net_spin_μB": 0, "structure": "One H lies between the sites, with 2 C at 1.16 to 1.17 Å. Of the host's other atoms, these have drawn apart: C–C from 1.54 to 2.33 Å.", "energy_eV": {"HSE06": -6.941}, "of_which_Kumagai_Oba_correction_eV": 0.293, "nearest_atoms": ["H 0.00 0.00 0.00", "C 0.68 0.67 0.67", "C -0.68 -0.67 -0.67", "C -0.39 1.38 1.39", "C 1.39 1.39 -0.40", "C 1.39 -0.40 1.39", "C 0.39 -1.39 -1.39", "C -1.39 0.39 -1.39", "C -1.39 -1.39 0.39"]}], "search": {"charges_tried": [-3, -2, -1, 0, 1, 2, 3], "r2SCAN_relaxations_in_the_small_cell": 299, "r2SCAN_relaxations_in_the_main_cell": 13, "HSE06_relaxations": 5}, "host_crystal": {"lattice": "relaxed in r²SCAN", "primitive_cell_Å": ["0.0000 1.7800 -1.7800", "-1.7800 -1.7800 0.0000", "0.0000 1.7800 1.7800"], "atoms_Å": ["C -1.3350 0.4450 -1.3350", "C -0.4450 1.3350 1.3350"], "static_permittivity_in_r2SCAN_xx_yy_zz": [5.8, 5.8, 5.8], "supercells": {"small": {"atoms": 96, "nearest_image_Å": 8.7}, "main": {"atoms": 216, "nearest_image_Å": 10.7, "matrix": [[-3, 0, 3], [-3, 0, -3], [-3, -6, -3]], "k_point": [0.23, -0.23, -0.25]}, "large": {"atoms": 512, "nearest_image_Å": 14.2}}}, "run_times": ["search of many r²SCAN relaxations, four at a time, in the small cell, 7 runs (97 atoms): 162 to 876 s each on 16 vCPUs (AMD EPYC).", "r²SCAN relaxation, in the main cell, 14 runs: 28 to 96 s each on 8 vCPUs (AMD EPYC).", "HSE06 band edges, in the primitive cell (2 atoms): 8 s on 32 vCPUs (AMD EPYC).", "r²SCAN band edges, in the primitive cell, 2 runs (2 atoms): 6 to 27 s each on 32 vCPUs (AMD EPYC).", "HSE06 relaxation, in the main cell, 6 runs: 4 to 9 s each on one H100.", "r²SCAN single point, in the main cell on 2×2×2 k-points, 8 runs: 32 to 77 s each on 16 vCPUs (AMD EPYC).", "r²SCAN single point, in the main cell, 4 runs: 19 to 39 s each on 8 vCPUs (AMD EPYC).", "r²SCAN relaxation, in the large cell: 44 s on 32 vCPUs (AMD EPYC).", "r²SCAN relaxation, in the large cell, 3 runs: 5 to 7 s each on one H100."]}